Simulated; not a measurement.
{"formula": "NbMn2B4", "space_group": "Immm", "property": "magnetic moments under pressure", "method": {"name": "r²SCAN, from cells of slightly less and more volume with the shape and atoms relaxed, at 0 K", "program": "dft", "known_error": "In our tests of r²SCAN on three strongly magnetic metals, the net moment's fall with pressure was within 12% of the measured one in two of them, but three times too small in YFe₂, and in 29 crystals whose d ln m/d ln V was 1 or more, another meta-GGA found no magnetic order in half, and typically differed by a factor of two in the rest."}, "notes": ["The remaining notes are on the crystal's structure and ground state.", "r²SCAN can give a metal moments that are too large, or that the real one lacks, and can choose the wrong order."], "structure": {"cell": {"a": 3.027, "b": 3.166, "c": 12.95}, "sites": [["Nb", "2a", 0, 0, 0], ["Mn", "4j", 0.5, 0, 0.1877], ["B", "4i", 0, 0, 0.4285], ["B", "4j", 0.5, 0, 0.3548]], "relaxed_in": "r²SCAN", "starting_structure": "a calculated one, made by putting other elements into a structure from the Materials Project or the Crystallography Open Database and relaxing it with the learned potential PET-OMat"}, "values": {"log_moment_slope_with_log_volume": 1.34, "hydrostatic_bulk_modulus_GPa": 253}, "ground_state": {"method": "r²SCAN", "program": "dft", "energy_above_hull_meV_per_atom": 0, "magnetic_order": "ferromagnetic"}, "notes_on_the_results": {"notes": ["With 2% less and more volume (steps of 0.02 in ln V), and the shape and atoms relaxed, in the same magnetic order, the pressure changes by +5.29 and −4.84 GPa, which is a bulk modulus of 253 GPa. Each 1% of volume changes a by 0.29%, b by 0.39% and c by 0.33%.", "The integral of the spin density's size, which is 0.82 μB per atom, changes by −2.69% when squeezed and by +2.66% when stretched, so d ln m/d ln V is 1.34. The net moment changes by −0.093 and +0.090 μB per formula unit."]}, "run_times": {"this_property": ["r²SCAN relaxation in a fixed cell, 6 runs (7 atoms, 1,600 k-points, spin-polarised): from 15 s (3 steps) to 21 s (4 steps) on 16 vCPUs (AMD EPYC), summing to 1.7 min."]}}